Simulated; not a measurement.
{"material": "Ge/Si₀.₂₈₁₂₅Ge₀.₇₁₈₇₅ on Si₀.₂₅Ge₀.₇₅(110)", "family": "junctions of silicon, germanium and tin", "design": {"substrate": "Si0.25Ge0.75", "face": "110", "first": "Ge", "second": "Si0.28125Ge0.71875"}, "junction": "Ge/Si₀.₂₈₁₂₅Ge₀.₇₁₈₇₅ on Si₀.₂₅Ge₀.₇₅(110)", "substrate": "Si0.25Ge0.75", "face": "110", "method": "VASP. Each layer is strained to the substrate's lattice and relaxed in r²SCAN+rVV10. Its band edges are HSE06's, plus the shift that spin–orbit coupling gives the valence edge in r²SCAN. A superlattice of the two, relaxed in r²SCAN, lines them up. An alloy's conduction edge is the centre of its lowest unfolded valley. Its valence edge comes from the centre of its cell's three top levels, split again by the standard three-band formula, with its parents' calculated splitting under this strain and the cell's own strength of spin–orbit coupling.", "check_against_measurements": {"summary": "Against 19 measured junctions on (001), the barrier for holes missed by 0.10 eV on average, which passed narrowly. Most were measured by only one laboratory each, 17 have pure silicon as one side, and only three differ in tin, by up to 10%. The four barriers for electrons all join silicon to alloys with at most 35% germanium, so those in germanium-rich or tin alloys are unchecked, as are junctions of germanium with its tin alloys, the (110) face and the gaps.", "properties": {"barrier for holes": {"bar": "met", "least_change_taken_as_resolved": "0.2 eV"}, "barrier for electrons": {"bar": "missed, with only four measured junctions against the six needed, though those were 0.05 eV off on average", "least_change_taken_as_resolved": "0.2 eV"}}}, "limits": "The atoms are at rest and the interfaces abrupt. Each layer is taken as coherent and uniform, whether or not it could be grown so. This method's gaps are mostly too small, by up to about 0.3 eV in cubic III–V compounds, 0.5 in cubic II–VI ones and 0.9 in ZnO, so it can close a narrow gap that is really open. Against the centre of the top levels in cells of 256 atoms, in r²SCAN without spin–orbit coupling, an alloy's valence edge was mostly within 0.04 eV, but up to 0.12 too low in alloys of very unlike anions, whose highest, partly localised level lay up to 0.18 above it. The small cell also mixes the valleys, so the conduction edge can lie 0.3 eV above the cell's lowest level, and is then uncertain by about 0.1.", "definition": "A barrier is the step in energy that a carrier meets in passing from the first layer into the second, as the mean of the superlattice's two interfaces. For electrons it is the second layer's conduction edge less the first's, and for holes the first layer's valence edge less the second's.", "barriers_eV": {"HSE06": {"electrons": 0.019, "holes": 0.261}, "HSE06 with spin–orbit coupling": {"electrons": 0.019, "holes": 0.283}}, "alignment_as_calculated": "of type I, with both carriers in the first layer, though its smaller barrier is near enough to zero for the method's error to change the type", "first_layer": {"material": "Ge", "cell": "four atoms", "unstrained_a_by_Vegards_law_A": 5.65, "mean_strain_in_plane_percent": -0.96, "strain_along_growth_axis_percent": 0.44, "mean_tensile_stress_in_plane_GPa": -1.8, "mean_bond_lengths_A": {"Ge–Ge": 2.435}, "band_gap_eV": {"HSE06": 0.739, "HSE06 with spin–orbit coupling": 0.646}, "HSE06_valleys_above_conduction_edge_eV": {"L": [0.16, 0.16, -0.0, -0.0], "Δ": [0.27, 0.27, 0.18], "Γ": [0.26], "X": [0.47, 0.47, 0.29]}, "r2SCAN_splitting_of_top_two_valence_bands_eV": 0.071, "structure_before_relaxing": {"cell_A": [[3.957, 0.0, 0.0], [0.0, 5.596, 0.0], [0.0, 0.0, 4.018]], "symbols": ["Ge", "Ge", "Ge", "Ge"], "positions_A": [[0.0, 0.0, 1.005], [0.0, 1.399, 3.014], [1.978, 2.798, 3.014], [1.978, 4.197, 1.005]]}, "structure_after_relaxing": {"cell_A": [[3.957, 0.0, 0.0], [0.0, 5.596, 0.0], [0.0, 0.0, 4.013]], "symbols": ["Ge", "Ge", "Ge", "Ge"], "positions_A": [[0.0, 0.005, 1.003], [-0.0, 1.394, 3.01], [1.978, 2.803, 3.01], [1.978, 4.192, 1.003]]}}, "second_layer": {"material": "Si0.28125Ge0.71875", "cell": "one special quasirandom structure of 32 atoms", "unstrained_a_by_Vegards_law_A": 5.589, "mean_strain_in_plane_percent": 0.13, "strain_along_growth_axis_percent": -0.23, "mean_tensile_stress_in_plane_GPa": 0.5, "mean_bond_lengths_A": {"Ge–Ge": 2.443, "Si–Ge": 2.402, "Si–Si": 2.367}, "band_gap_eV": {"HSE06": 1.019, "HSE06 with spin–orbit coupling": 0.948}, "HSE06_valleys_above_conduction_edge_eV": {"Δ": [0.02, 0.01, 0.0], "X": [0.15, 0.11, 0.08], "L": [0.11, 0.12, 0.13, 0.14], "Γ": [0.75]}, "splitting_of_top_two_valence_bands_from_its_parents_under_this_strain_eV": 0.01, "small_cells_own_highest_level_above_the_valence_edge_eV": 0.012, "structure_before_relaxing": {"cell_A": [[7.914, 0.0, 0.0], [0.0, 11.192, 0.0], [0.0, 0.0, 7.898]], "symbols": ["Si", "Si", "Si", "Ge", "Ge", "Si", "Ge", "Ge", "Ge", "Si", "Ge", "Ge", "Ge", "Ge", "Ge", "Ge", "Ge", "Ge", "Ge", "Si", "Si", "Ge", "Ge", "Ge", "Ge", "Ge", "Ge", "Si", "Ge", "Ge", "Ge", "Si"], "positions_A": [[0.0, 0.0, 0.987], [0.0, 1.399, 2.962], [1.978, 2.798, 2.962], [1.978, 4.197, 0.987], [0.0, 0.0, 4.936], [0.0, 1.399, 6.911], [1.978, 2.798, 6.911], [1.978, 4.197, 4.936], [0.0, 5.596, 0.987], [0.0, 6.995, 2.962], [1.978, 8.394, 2.962], [1.978, 9.793, 0.987], [0.0, 5.596, 4.936], [0.0, 6.995, 6.911], [1.978, 8.394, 6.911], [1.978, 9.793, 4.936], [3.957, 0.0, 0.987], [3.957, 1.399, 2.962], [5.935, 2.798, 2.962], [5.935, 4.197, 0.987], [3.957, 0.0, 4.936], [3.957, 1.399, 6.911], [5.935, 2.798, 6.911], [5.935, 4.197, 4.936], [3.957, 5.596, 0.987], [3.957, 6.995, 2.962], [5.935, 8.394, 2.962], [5.935, 9.793, 0.987], [3.957, 5.596, 4.936], [3.957, 6.995, 6.911], [5.935, 8.394, 6.911], [5.935, 9.793, 4.936]]}, "structure_after_relaxing": {"cell_A": [[7.914, 0.0, 0.0], [0.0, 11.192, 0.0], [0.0, 0.0, 7.886]], "symbols": ["Si", "Si", "Si", "Ge", "Ge", "Si", "Ge", "Ge", "Ge", "Si", "Ge", "Ge", "Ge", "Ge", "Ge", "Ge", "Ge", "Ge", "Ge", "Si", "Si", "Ge", "Ge", "Ge", "Ge", "Ge", "Ge", "Si", "Ge", "Ge", "Ge", "Si"], "positions_A": [[-0.023, 0.027, 0.99], [0.013, 1.394, 2.929], [1.951, 2.751, 2.956], [1.969, 4.163, 1.016], [-0.027, 0.033, 4.926], [-0.011, 1.373, 6.929], [1.948, 2.754, 6.901], [1.96, 4.162, 4.898], [-0.028, 5.595, 1.017], [-0.012, 7.01, 2.956], [1.949, 8.382, 2.953], [1.941, 9.823, 0.99], [-0.001, 5.618, 4.897], [-0.01, 7.003, 6.9], [1.975, 8.404, 6.904], [1.994, 9.823, 4.925], [3.981, -0.023, 0.994], [3.941, 1.395, 2.979], [5.962, 2.784, 2.93], [5.943, 4.186, 0.991], [3.985, -0.016, 4.92], [3.971, 1.372, 6.878], [5.968, 2.791, 6.929], [5.951, 4.186, 4.925], [3.983, 5.558, 0.99], [3.971, 7.008, 2.949], [5.967, 8.435, 2.958], [5.972, 9.828, 0.994], [3.955, 5.581, 4.925], [3.967, 7.002, 6.909], [5.94, 8.458, 6.9], [5.923, 9.829, 4.92]]}}, "superlattice_before_relaxing": {"cell_A": [[7.914, 0.0, 0.0], [0.0, 11.192, 0.0], [0.0, 0.0, 31.824]], "symbols": ["Ge", "Ge", "Ge", "Ge", "Ge", "Ge", "Ge", "Ge", "Ge", "Ge", "Ge", "Ge", "Ge", "Ge", "Ge", "Ge", "Ge", "Ge", "Ge", "Ge", "Ge", "Ge", "Ge", "Ge", "Ge", "Ge", "Ge", "Ge", "Ge", "Ge", "Ge", "Ge", "Ge", "Ge", "Ge", "Ge", "Ge", "Ge", "Ge", "Ge", "Ge", "Ge", "Ge", "Ge", "Ge", "Ge", "Ge", "Ge", "Ge", "Ge", "Ge", "Ge", "Ge", "Ge", "Ge", "Ge", "Ge", "Ge", "Ge", "Ge", "Ge", "Ge", "Ge", "Ge", "Si", "Si", "Si", "Ge", "Ge", "Si", "Ge", "Ge", "Ge", "Si", "Ge", "Ge", "Ge", "Ge", "Ge", "Ge", "Ge", "Ge", "Ge", "Si", "Si", "Ge", "Ge", "Ge", "Ge", "Ge", "Ge", "Si", "Ge", "Ge", "Ge", "Si", "Si", "Si", "Si", "Ge", "Ge", "Si", "Ge", "Ge", "Ge", "Si", "Ge", "Ge", "Ge", "Ge", "Ge", "Ge", "Ge", "Ge", "Ge", "Si", "Si", "Ge", "Ge", "Ge", "Ge", "Ge", "Ge", "Si", "Ge", "Ge", "Ge", "Si"], "positions_A": [[0.0, 0.005, 1.003], [0.0, 1.394, 3.01], [1.978, 2.803, 3.01], [1.978, 4.192, 1.003], [0.0, 0.005, 5.016], [0.0, 1.394, 7.022], [1.978, 2.803, 7.022], [1.978, 4.192, 5.016], [0.0, 0.005, 9.029], [0.0, 1.394, 11.035], [1.978, 2.803, 11.035], [1.978, 4.192, 9.029], [0.0, 0.005, 13.042], [0.0, 1.394, 15.048], [1.978, 2.803, 15.048], [1.978, 4.192, 13.042], [0.0, 5.601, 1.003], [0.0, 6.99, 3.01], [1.978, 8.399, 3.01], [1.978, 9.788, 1.003], [0.0, 5.601, 5.016], [0.0, 6.99, 7.022], [1.978, 8.399, 7.022], [1.978, 9.788, 5.016], [0.0, 5.601, 9.029], [0.0, 6.99, 11.035], [1.978, 8.399, 11.035], [1.978, 9.788, 9.029], [0.0, 5.601, 13.042], [0.0, 6.99, 15.048], [1.978, 8.399, 15.048], [1.978, 9.788, 13.042], [3.957, 0.005, 1.003], [3.957, 1.394, 3.01], [5.935, 2.803, 3.01], [5.935, 4.192, 1.003], [3.957, 0.005, 5.016], [3.957, 1.394, 7.022], [5.935, 2.803, 7.022], [5.935, 4.192, 5.016], [3.957, 0.005, 9.029], [3.957, 1.394, 11.035], [5.935, 2.803, 11.035], [5.935, 4.192, 9.029], [3.957, 0.005, 13.042], [3.957, 1.394, 15.048], [5.935, 2.803, 15.048], [5.935, 4.192, 13.042], [3.957, 5.601, 1.003], [3.957, 6.99, 3.01], [5.935, 8.399, 3.01], [5.935, 9.788, 1.003], [3.957, 5.601, 5.016], [3.957, 6.99, 7.022], [5.935, 8.399, 7.022], [5.935, 9.788, 5.016], [3.957, 5.601, 9.029], [3.957, 6.99, 11.035], [5.935, 8.399, 11.035], [5.935, 9.788, 9.029], [3.957, 5.601, 13.042], [3.957, 6.99, 15.048], [5.935, 8.399, 15.048], [5.935, 9.788, 13.042], [7.891, 0.027, 17.041], [0.013, 1.394, 18.981], [1.951, 2.751, 19.007], [1.969, 4.163, 17.067], [7.887, 0.033, 20.977], [7.903, 1.373, 22.98], [1.948, 2.754, 22.952], [1.96, 4.162, 20.949], [7.886, 5.595, 17.068], [7.902, 7.01, 19.007], [1.949, 8.382, 19.004], [1.941, 9.823, 17.041], [7.913, 5.618, 20.948], [7.904, 7.003, 22.952], [1.975, 8.404, 22.956], [1.994, 9.823, 20.976], [3.981, 11.169, 17.046], [3.941, 1.395, 19.031], [5.962, 2.784, 18.982], [5.943, 4.186, 17.042], [3.985, 11.176, 20.971], [3.971, 1.372, 22.929], [5.968, 2.791, 22.98], [5.951, 4.186, 20.976], [3.983, 5.558, 17.041], [3.971, 7.008, 19.0], [5.967, 8.435, 19.009], [5.972, 9.828, 17.045], [3.955, 5.581, 20.976], [3.967, 7.002, 22.96], [5.94, 8.458, 22.951], [5.923, 9.829, 20.971], [7.891, 0.027, 24.927], [0.013, 1.394, 26.867], [1.951, 2.751, 26.893], [1.969, 4.163, 24.953], [7.887, 0.033, 28.863], [7.903, 1.373, 30.867], [1.948, 2.754, 30.839], [1.96, 4.162, 28.835], [7.886, 5.595, 24.955], [7.902, 7.01, 26.894], [1.949, 8.382, 26.89], [1.941, 9.823, 24.927], [7.913, 5.618, 28.834], [7.904, 7.003, 30.838], [1.975, 8.404, 30.842], [1.994, 9.823, 28.862], [3.981, 11.169, 24.932], [3.941, 1.395, 26.917], [5.962, 2.784, 26.868], [5.943, 4.186, 24.929], [3.985, 11.176, 28.857], [3.971, 1.372, 30.816], [5.968, 2.791, 30.866], [5.951, 4.186, 28.862], [3.983, 5.558, 24.928], [3.971, 7.008, 26.886], [5.967, 8.435, 26.895], [5.972, 9.828, 24.932], [3.955, 5.581, 28.862], [3.967, 7.002, 30.847], [5.94, 8.458, 30.838], [5.923, 9.829, 28.857]]}, "superlattice_after_relaxing": {"cell_A": [[7.914, 0.0, 0.0], [0.0, 11.192, 0.0], [0.0, 0.0, 31.824]], "symbols": ["Ge", "Ge", "Ge", "Ge", "Ge", "Ge", "Ge", "Ge", "Ge", "Ge", "Ge", "Ge", "Ge", "Ge", "Ge", "Ge", "Ge", "Ge", "Ge", "Ge", "Ge", "Ge", "Ge", "Ge", "Ge", "Ge", "Ge", "Ge", "Ge", "Ge", "Ge", "Ge", "Ge", "Ge", "Ge", "Ge", "Ge", "Ge", "Ge", "Ge", "Ge", "Ge", "Ge", "Ge", "Ge", "Ge", "Ge", "Ge", "Ge", "Ge", "Ge", "Ge", "Ge", "Ge", "Ge", "Ge", "Ge", "Ge", "Ge", "Ge", "Ge", "Ge", "Ge", "Ge", "Si", "Si", "Si", "Ge", "Ge", "Si", "Ge", "Ge", "Ge", "Si", "Ge", "Ge", "Ge", "Ge", "Ge", "Ge", "Ge", "Ge", "Ge", "Si", "Si", "Ge", "Ge", "Ge", "Ge", "Ge", "Ge", "Si", "Ge", "Ge", "Ge", "Si", "Si", "Si", "Si", "Ge", "Ge", "Si", "Ge", "Ge", "Ge", "Si", "Ge", "Ge", "Ge", "Ge", "Ge", "Ge", "Ge", "Ge", "Ge", "Si", "Si", "Ge", "Ge", "Ge", "Ge", "Ge", "Ge", "Si", "Ge", "Ge", "Ge", "Si"], "positions_A": [[-0.001, 0.025, 0.977], [0.0, 1.396, 3.003], [1.977, 2.81, 3.012], [1.977, 4.185, 0.994], [0.0, 0.007, 5.014], [-0.001, 1.394, 7.026], [1.978, 2.804, 7.029], [1.978, 4.194, 5.023], [-0.0, 0.01, 9.04], [0.0, 1.397, 11.053], [1.979, 2.809, 11.049], [1.977, 4.193, 9.037], [-0.003, 0.007, 13.062], [-0.01, 1.375, 15.09], [1.97, 2.793, 15.063], [1.978, 4.194, 13.06], [-0.003, 5.603, 1.002], [0.001, 6.986, 3.014], [1.976, 8.402, 3.019], [1.976, 9.796, 1.019], [-0.0, 5.603, 5.024], [-0.001, 6.992, 7.03], [1.978, 8.402, 7.03], [1.978, 9.788, 5.025], [-0.001, 5.604, 9.037], [0.001, 6.992, 11.044], [1.979, 8.404, 11.04], [1.978, 9.791, 9.035], [-0.004, 5.603, 13.049], [-0.008, 6.985, 15.058], [1.971, 8.395, 15.045], [1.979, 9.79, 13.046], [3.958, 0.007, 1.011], [3.956, 1.399, 3.014], [5.936, 2.807, 3.022], [5.937, 4.183, 1.009], [3.956, 0.007, 5.019], [3.957, 1.394, 7.027], [5.935, 2.805, 7.031], [5.935, 4.195, 5.027], [3.956, 0.008, 9.035], [3.956, 1.395, 11.042], [5.934, 2.805, 11.047], [5.936, 4.192, 9.039], [3.96, 0.012, 13.05], [3.966, 1.401, 15.057], [5.944, 2.824, 15.075], [5.935, 4.192, 13.053], [3.96, 5.598, 1.006], [3.956, 6.989, 3.013], [5.938, 8.399, 3.006], [5.938, 9.793, 0.999], [3.957, 5.606, 5.023], [3.957, 6.993, 7.03], [5.935, 8.404, 7.029], [5.935, 9.788, 5.016], [3.957, 5.603, 9.035], [3.955, 6.99, 11.042], [5.934, 8.4, 11.049], [5.935, 9.79, 9.04], [3.96, 5.61, 13.054], [3.965, 6.998, 15.064], [5.945, 8.429, 15.092], [5.934, 9.787, 13.058], [7.892, 0.007, 17.066], [0.013, 1.389, 18.985], [1.951, 2.744, 19.003], [1.97, 4.17, 17.077], [7.886, 0.032, 20.978], [7.903, 1.372, 22.977], [1.947, 2.753, 22.946], [1.96, 4.158, 20.942], [7.887, 5.594, 17.07], [7.901, 7.013, 19.004], [1.951, 8.38, 18.995], [1.943, 9.814, 17.024], [7.913, 5.616, 20.94], [7.904, 7.0, 22.943], [1.975, 8.401, 22.948], [1.995, 9.822, 20.968], [3.981, 11.166, 17.037], [3.942, 1.389, 19.025], [5.963, 2.78, 18.968], [5.943, 4.194, 17.036], [3.986, 11.175, 20.967], [3.971, 1.371, 22.925], [5.969, 2.79, 22.971], [5.953, 4.181, 20.964], [3.982, 5.561, 17.038], [3.972, 7.009, 18.997], [5.966, 8.436, 19.013], [5.972, 9.823, 17.05], [3.957, 5.576, 20.968], [3.968, 6.998, 22.953], [5.94, 8.455, 22.944], [5.923, 9.829, 20.971], [7.891, 0.023, 24.917], [0.013, 1.391, 26.849], [1.95, 2.745, 26.88], [1.969, 4.162, 24.946], [7.889, 0.033, 28.843], [7.911, 1.389, 30.827], [1.954, 2.764, 30.824], [1.959, 4.159, 28.816], [7.885, 5.594, 24.948], [7.9, 7.008, 26.887], [1.948, 8.378, 26.887], [1.941, 9.819, 24.921], [7.916, 5.617, 28.828], [7.911, 7.009, 30.828], [1.982, 8.409, 30.843], [1.993, 9.822, 28.857], [3.982, 11.166, 24.926], [3.942, 1.393, 26.91], [5.964, 2.783, 26.856], [5.944, 4.185, 24.919], [3.982, 11.171, 28.849], [3.963, 1.365, 30.807], [5.962, 2.771, 30.839], [5.952, 4.185, 28.85], [3.984, 5.557, 24.922], [3.972, 7.008, 26.88], [5.969, 8.435, 26.882], [5.973, 9.825, 24.921], [3.953, 5.572, 28.85], [3.959, 6.994, 30.83], [5.931, 8.431, 30.793], [5.924, 9.83, 28.841]]}, "run_times": ["r²SCAN+rVV10 relaxation of a strained layer in VASP, 2 runs (4 to 32 atoms): 127 to 2,269 s each on 16 vCPUs (AMD EPYC, Intel Xeon).", "r²SCAN and HSE06 levels of a strained layer in VASP, 2 runs (4 to 32 atoms): 254 to 3,342 s each on 16 vCPUs (AMD EPYC).", "r²SCAN levels of a strained layer, without and with spin–orbit coupling, in VASP, 2 runs (4 to 32 atoms): 65 to 884 s each on 16 vCPUs (AMD EPYC).", "r²SCAN relaxation of the superlattice in VASP (128 atoms): 1,901 s on 60 vCPUs (AMD EPYC)."]}